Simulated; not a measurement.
{"formula": "Ag2InF6", "space_group": "P2_1/c", "property": "electric field gradients and quadrupole couplings", "method": {"name": "r²SCAN", "program": "dft", "known_error": "In our tests on 74 crystals, none a known magnet or with a U, 83 quadrupole couplings lay typically 10% from the measured ones, but small ones can be far off, and in four salts with nearly degenerate d orbitals Fe's Mössbauer splittings were mostly 1.6 to 3 times too large."}, "notes": ["The gradients are for atoms at rest. Vzz is the tensor's principal value of largest size. A coupling is the size of eQVzz/h, for the isotope's tabulated quadrupole moment Q (Stone, IAEA, INDC(NDS)-0833, 2021). A site's number counts its element's sites in the structure's order.", "Spin–orbit coupling is left out, which can move the gradients at and beside In. In our tests it moved some heavy elements' by next to nothing, and Bi's in Bi₂Se₃ by over half.", "The gradients are those of the magnetic state, whose order, uneven filling of the orbitals or slight distortion can give a site a gradient or an asymmetry that the structure's symmetry forbids. Where it makes a site's atoms differ, the largest is given. An NQR line leaves out the hyperfine field of that order, which would split it.", "The remaining notes are on the crystal's structure and ground state.", "Without a U, r²SCAN can turn an insulating oxide or halide with moments into a metal.", "r²SCAN can give a metal moments that are too large, or that the real one lacks, and can choose the wrong order."], "caution": "Some of these results are doubtful; see the notes after them.", "values": {"sites": {"Ag": {"Vzz_1e21_V_per_m2": -9.98, "asymmetry": 0.54}, "In": {"Vzz_1e21_V_per_m2": -6.33, "asymmetry": 0.75, "Vzz_axis": "at 37° to its shortest bond (to F)", "isotope": "115In", "quadrupole_coupling_size_MHz": 118, "highest_NQR_line_MHz": 18.8}, "F1": {"Vzz_1e21_V_per_m2": -10.1, "asymmetry": 0.54}, "F2": {"Vzz_1e21_V_per_m2": -8.18, "asymmetry": 0.63}, "F3": {"Vzz_1e21_V_per_m2": 5.79, "asymmetry": 0.7}}}, "structure": {"cell": {"a": 5.787, "b": 5.429, "c": 10.761, "beta": 121.48}, "sites": [["Ag", "4e", 0.3223, 0.0689, 0.8053], ["In", "2a", 0, 0, 0], ["F", "4e", 0.0133, 0.1454, 0.1866], ["F", "4e", 0.2806, 0.7638, 0.6327], ["F", "4e", 0.3425, 0.1918, 0.0429]], "relaxed_in": "r²SCAN", "starting_structure": "a calculated one from the Alexandria database"}, "ground_state": {"method": "r²SCAN", "program": "dft", "energy_above_hull_meV_per_atom": 59, "magnetic_order": "ferromagnetic", "kind_of_order_is_decided_in_this_method": false}, "notes_on_the_results": {"notes": ["By Löwdin's projections, In's p orbital along the axis of Vzz holds 0.35 electrons, and the two across it 0.32 each on average. These counts move charge from anions to cations, so they compare only between sites with like neighbours, and to about 0.03 electron. In our tests an imbalance of under 0.2 electron followed the gradient poorly.", "At Ag, F1, F2 and F3, a coarser mesh of k-points may change the gradient by up to a quarter, or by 0.04 × 10²¹ V/m² where it is small.", "The remaining notes are on the crystal's structure and ground state.", "Another structure of this formula, one from Alexandria in space group P4_2/mnm, lies 32 meV per atom below the crystal.", "The magnetic order is undecided, since the lowest states are too close to rank with confidence."]}, "run_times": {"this_property": ["r²SCAN single point with electric field gradients, 2 runs (18 atoms, spin-polarised): 65 s (336 k-points) and 94 s (640 k-points) on 16 vCPUs (AMD EPYC).", "r²SCAN single point (18 atoms, 336 k-points, spin-polarised): 68 s on 16 vCPUs (AMD EPYC).", "Together these used 61 vCPU-minutes."]}}